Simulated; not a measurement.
{"formula": "Ca6Au2N3Cl", "space_group": "P-3m1", "property": "effective masses", "method": {"name": "r²SCAN without spin–orbit coupling or phonons, as the bare bands' conductivity masses, averaged over each edge's carriers at 300 K", "program": "The DFT code and BoltzTraP2 26.3.1", "known_error": "We have no test on bands as narrow as its holes', whose masses depend strongly on the functional, and whose real carriers often hop as small polarons, while in our tests the electrons' masses of 12 semiconductors were 8% off HSE06's."}, "notes": ["A carrier's mass is the harmonic mean over directions.", "The distance to the next band is the least at one k-point, among the states within 0.1 eV of the edge.", "Spin–orbit coupling on its heavy atoms can change the masses markedly.", "Values are capped at 50 mₑ. A heavier mass is only rough, and the interpolation's noise can make it far too light.", "The remaining notes are on the crystal's structure and ground state.", "With spin–orbit coupling a gap in r²SCAN is usually too narrow, so it needn't be nearer the real one than the gap without."], "caution": "The crystal's structure or ground state is in some doubt; see the notes after the results.", "structure": {"cell": {"a": 3.638, "c": 20.683}, "sites": [["Ca", "2c", 0, 0, 0.2812], ["Ca", "2d", "1/3", "2/3", 0.0596], ["Ca", "2d", "1/3", "2/3", 0.5999], ["Au", "2d", "1/3", "2/3", 0.8296], ["N", "1a", 0, 0, 0], ["N", "2d", "1/3", "2/3", 0.3414], ["Cl", "1b", 0, 0, 0.5]], "relaxed_in": "r²SCAN", "starting_structure": "a calculated one, made by putting other elements into a structure from the Materials Project or the Crystallography Open Database and relaxing it with the learned potential PET-OMat"}, "values": {"electron_mass_mₑ": 0.24, "electron_masses_by_direction_mₑ": {"in the ab plane": 0.16, "along c": 11}, "electron_density_of_states_mass_mₑ": 1.0, "effective_density_of_conduction_states_at_300_K_per_cm3": 2.5e+19, "conduction_bottom_at": "M", "distance_to_the_next_conduction_band_eV": 0.2, "hole_mass_mₑ": 7.1, "hole_masses_by_direction_mₑ": {"in the ab plane": 4.8, "along c": "over 50"}, "hole_density_of_states_mass_mₑ": 23, "effective_density_of_valence_states_at_300_K_per_cm3": 2.8e+21, "valence_top_at": "M", "distance_to_the_next_valence_band_eV": 0.0}, "ground_state": {"method": "r²SCAN", "program": "dft", "energy_above_hull_meV_per_atom": 12, "magnetic_order": "none"}, "notes_on_the_results": {"notes": ["Holes, whose edge lies at M: 4.80 mₑ in the ab plane and 150 along c, with a harmonic mean of 7.08. Their density-of-states mass, with all bands and valleys, is 23.0 mₑ. At the edge's own wavevector, the next band lies 0.02 eV lower. Among the states within 0.1 eV of the edge, that vertical distance falls to zero.", "The remaining notes are on the crystal's structure and ground state.", "In our tests on compounds of Rh, Ir, Pd, Pt or Au with oxygen or a halogen, so narrow a gap in r²SCAN was typically 45 to 65% narrower than HSE06's, which may itself be too wide."]}, "run_times": {"this_property": ["r²SCAN single point with band energies, 2 runs (12 atoms, 98 k-points): 6 s (bands at 1 k-point) and 8 s (bands at 32 k-points) on 4 vCPUs (AMD EPYC).", "r²SCAN single point with band energies, 5 runs (12 atoms, 98 k-points): from 8 s to 25 s (both of those: bands at 320 k-points) on 16 vCPUs, summing to 75 s.", "BoltzTraP2, band interpolation and Boltzmann transport (12 atoms, 8 bands, 592 irreducible k-points): 32 s on 4 vCPUs (AMD EPYC).", "Together these used 23 vCPU-minutes."]}}